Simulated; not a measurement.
{"formula": "CsScH2As2O8", "space_group": "P-1", "property": "orbital make-up of the electronic states", "method": {"name": "r²SCAN, with Löwdin's projections of the states", "program": "our DFT code", "known_error": "In our tests on 61 crystals, our DFT code and VASP agreed within 0.05 eV on a centre and 1 point on a share nine times in ten, but another choice of orbitals often changes a share by 10 to 60% of itself, and typically moves a centre by 0.1 eV, or by 0.3 for an early metal's d and 0.7 for a metal's p."}, "notes": ["Our DFT code projects the states on free atoms' orbitals, made orthogonal by Löwdin's method, and our own script averages over energy, so counts and shares are approximate.", "A shell's centre is the mean energy of the middle 80% of its filled states, over all its element's atoms, and its marks are the means around their 10% and 90% points. Its count includes its share of the bonds, so a formally empty shell has one too.", "What a shell has below the lowest energy that is counted, as in the 2s bands of N, O and F, is left out, so its count can be short.", "Energies are from the valence-band top, and states are counted down to −12 eV, or −17 for Cs 5p and As 4s. A shell may have gaps between its marks, so its centre is a mean and needn't be a level. Weight in a distant band can pull a mark far out, and the centre too.", "The shares of the highest filled and the lowest empty state are means over any states that are degenerate with them. Those within 0.3 eV can differ, since a flatter band nearby can outweigh that state.", "The empty d shell of Cs isn't projected on, so the other atoms' shares take in part of that weight.", "The d shell of Sc is wide enough to take in part of the neighbours' states, so its weight in the filled states can be too high.", "These states are calculated without spin–orbit coupling, which would split Cs 5p.", "The remaining notes are on the crystal's structure and ground state.", "The gap in r²SCAN is typically 20 to 30% too narrow, by our tests."], "caution": "Some of these results are doubtful; see the notes after them.", "structure": {"cell": {"a": 7.513, "b": 9.413, "c": 10.084, "alpha": 65.41, "beta": 70.81, "gamma": 70.26}, "sites": [["Cs", "1a", 0, 0, 0], ["Cs", "2i", 0.1252, 0.1652, 0.5273], ["Sc", "1h", 0.5, 0.5, 0.5], ["Sc", "2i", 0.2952, 0.278, 0.0557], ["H", "2i", 0.1036, 0.7353, 0.7444], ["H", "2i", 0.2252, 0.5529, 0.2884], ["H", "2i", 0.4235, 0.9554, 0.7724], ["As", "2i", 0.0455, 0.4445, 0.7807], ["As", "2i", 0.4077, 0.649, 0.7845], ["As", "2i", 0.4184, 0.8775, 0.2327], ["O", "2i", 0.0658, 0.3692, 0.2145], ["O", "2i", 0.0957, 0.307, 0.9411], ["O", "2i", 0.1035, 0.63, 0.2616], ["O", "2i", 0.2091, 0.7903, 0.7174], ["O", "2i", 0.2403, 0.4565, 0.6404], ["O", "2i", 0.2429, 0.0485, 0.2071], ["O", "2i", 0.3248, 0.5104, 0.9396], ["O", "2i", 0.3502, 0.7357, 0.3933], ["O", "2i", 0.3856, 0.0743, 0.7506], ["O", "2i", 0.4374, 0.4248, 0.3482], ["O", "2i", 0.4803, 0.8187, 0.0854], ["O", "2i", 0.4886, 0.2359, 0.1885]], "relaxed_in": "r²SCAN", "starting_structure": "a measured one from the Crystallography Open Database"}, "values": {"filled_shells": {"Cs 5p": {"electrons_per_atom": 6.0, "centre_eV": -5.8, "lower_mark_eV": -6.2, "upper_mark_eV": -4.9}, "Sc 3d": {"electrons_per_atom": 1.1, "centre_eV": -2.58, "lower_mark_eV": -5.7, "upper_mark_eV": -0.8}, "H 1s": {"electrons_per_atom": 0.3, "centre_eV": -6.56, "lower_mark_eV": -8.7, "upper_mark_eV": -3.6}, "As 4s": {"electrons_per_atom": 0.5, "centre_eV": -8.31, "lower_mark_eV": -8.8, "upper_mark_eV": -6.4}, "As 4p": {"electrons_per_atom": 1.2, "centre_eV": -4.4, "lower_mark_eV": -6.3, "upper_mark_eV": -2.5}, "O 2p": {"electrons_per_atom": 5.0, "centre_eV": -2.14, "lower_mark_eV": -5.9, "upper_mark_eV": -0.4}}, "shares_within_0.3_eV_of_the_valence_band_top_percent": {"O 2p": 98, "Sc 3d": 1, "the rest": 1}, "shares_within_0.3_eV_of_the_conduction_band_bottom_percent": {"As 4s": 18, "O 2p": 17, "Sc 3d": 9, "H 1s": 3, "As 4p": 1, "the rest": 51}, "shares_of_the_highest_filled_state_percent": {"O 2p": 98, "the rest": 1}, "shares_of_the_lowest_empty_state_percent": {"As 4s": 17, "O 2p": 15, "Sc 3d": 5, "H 1s": 3, "As 4p": 1, "the rest": 60}}, "ground_state": {"method": "r²SCAN", "program": "our DFT code", "energy_above_hull_meV_per_atom": 0, "magnetic_order": "none"}, "notes_on_the_results": {"notes": ["The highest energy at which Cs 5p holds most of the states is −5.33 eV, and the next band begins 0.50 eV above that.", "The rest of the states lies in shells that aren't named, such as most elements' outer s, or in no orbital, as between the atoms. At the conduction-band bottom it is so large that the named shells are a poor description. Most metals' empty p shells aren't projected on, so their neighbours' counts and shares take in part of that weight."]}, "run_times": {"this_property": ["Our DFT code, r²SCAN single point with density of states (42 atoms, 36 k-points, 392-point k-mesh for the density of states): 3.2 min on 16 vCPUs (AMD EPYC)."]}}